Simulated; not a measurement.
{"formula": "BaSrAgAu", "space_group": "Amm2", "property": "relaxed structure and formation energy", "method": {"name": "r²SCAN", "program": "dft", "known_error": "On alloys and other crystals with few anions or none in our tests, it missed measured formation enthalpies by 0.05 eV per atom and volumes by 1.5% on average. Its competing phases and elements may have used any of our builds. Put on one zero, their energies agreed within 0.13 meV per atom in nine of ten, but about one magnetic run in fifty ended in another state."}, "notes": ["A learned potential took the relaxation's first steps, and DFT finished it. No distortion of lower symmetry was looked for, except any that an order of spins or orbitals brings, so the crystal may be unstable against one.", "The values with spin–orbit coupling rest on a further run, with no atom moved. All the others leave it out.", "The hull is built from a list of measured and predicted phases of these elements, in the same method. Most of those were relaxed by a learned potential and then loosely by DFT, which in a few left the potential's cell as it was.", "In our tests the cohesive energies of 22 transition metals missed by 0.4 eV per atom on average, and a compound carries its elements' errors in proportion.", "The states at the Fermi level are averaged over about 0.1 eV.", "The formation energy is relative to bcc Ba, fcc Sr (ferromagnetic in r²SCAN, unlike the real metal; the moments lower that metal by about 8 meV per Sr atom), fcc Ag and fcc Au.", "Our list of phases has no other structure of this formula, so none was compared."], "values": {"formation_energy_eV_per_atom": -0.531, "energy_above_hull_meV_per_atom": 15, "cohesive_energy_eV_per_atom": 3.06, "band_gap_eV": 0.0, "states_at_fermi_level_per_eV_per_atom": 0.67, "unenhanced_sommerfeld_coefficient_mJ_per_K2_per_mol_of_atoms": 1.57, "density_g_per_cm3": 6.72, "volume_Å3_per_atom": 32.71, "magnetic_order": "none", "formation_energy_with_spin_orbit_eV_per_atom": -0.53, "band_gap_with_spin_orbit_eV": 0.0, "states_at_fermi_level_with_spin_orbit_per_eV_per_atom": 0.65, "dimensions_of_bonding": 3, "is_polar": true, "nearest_neighbours_Å": {"Ag–Au": 2.95, "Sr–Ag": 3.31, "Ba–Ag": 3.42}, "neighbours": {"Ba": "4 Ag at 3.42 Å, 3 Au (1 at 3.43 and 2 at 3.44 Å) and 6 Sr (2 at 4.12 and 4 at 4.26 Å)", "Sr": "3 Ag (2 at 3.31 and 1 at 3.60 Å), 4 Au at 3.38 Å and 6 Ba (2 at 4.12 and 4 at 4.26 Å)", "Ag": "2 Au at 2.95 Å (110° apart), 3 Sr (2 at 3.31 and 1 at 3.60 Å) and 4 Ba at 3.42 Å", "Au": "2 Ag at 2.95 Å (110° apart), 4 Sr at 3.38 Å and 3 Ba (1 at 3.43 and 2 at 3.44 Å)"}, "lowest_mixture_of_other_formulas": [{"formula": "Ba2Sr3Au4", "space_group": "P2_1/c", "share_of_atoms": 0.45, "formation_energy_eV_per_atom": -0.75, "structure_is_from": "Alexandria"}, {"formula": "BaAg", "space_group": "Pnma", "share_of_atoms": 0.2, "formation_energy_eV_per_atom": -0.267, "structure_is_from": "the Materials Project"}, {"formula": "Sr2AgAu", "space_group": "Pmc2_1", "share_of_atoms": 0.2, "formation_energy_eV_per_atom": -0.56, "structure_is_from": "OQMD"}, {"formula": "BaAg2", "space_group": "P6/mmm", "share_of_atoms": 0.15, "formation_energy_eV_per_atom": -0.291, "structure_is_from": "the Materials Project"}], "energy_above_that_mixture_meV_per_atom": 15}, "structure": {"cell": {"a": 4.831, "b": 4.491, "c": 12.062}, "sites": [["Ba", "2a", 0, 0, 0], ["Sr", "2b", 0.5, 0, 0.2767], ["Ag", "2b", 0.5, 0, 0.5752], ["Au", "2a", 0, 0, 0.7159]], "relaxed_in": "r²SCAN", "before_relaxation": {"source": "a calculated one from the Alexandria database", "space_group": "Amm2", "cell": {"a": 4.968, "b": 4.443, "c": 12.127}, "sites": [["Ba", "2a", 0, 0, 0], ["Sr", "2b", 0.5, 0, 0.276], ["Ag", "2b", 0.5, 0, 0.573], ["Au", "2a", 0, 0, 0.7165]]}}, "notes_on_the_results": {"notes": ["The BaAg₂ in the mixture lies 7 meV per atom below a measured form, which is in space group Imma (COD 2009180).", "No lower state came from starting with parallel spins."]}, "run_times": {"relaxation_and_ground_state": ["The learned potential PET-MAD, first guess at the structure, which DFT may not use (4 atoms): 13 s on 4 vCPUs (AMD EPYC).", "r²SCAN single point, 4 runs (4 atoms): from 11 s (72 k-points, spin-polarised) to 17 s (270 k-points, spin-polarised, light settings) on 4 vCPUs (AMD EPYC), summing to 51 s.", "r²SCAN relaxation (4 atoms, 320 k-points, 5 steps): 25 s on 4 vCPUs (AMD EPYC).", "r²SCAN relaxation (4 atoms, 1,600 k-points, 6 steps): 31 s on 16 vCPUs (AMD EPYC).", "r²SCAN single point with band energies (4 atoms, 320 k-points, bands at 268 k-points): 23 s on 4 vCPUs (AMD EPYC).", "r²SCAN single point with density of states (4 atoms, 1,296 k-points): 44 s on 4 vCPUs (AMD EPYC).", "r²SCAN+SOC single point with density of states (4 atoms, 1,296 k-points): 37 s on 16 vCPUs (AMD EPYC).", "Together these used 29 vCPU-minutes."]}}